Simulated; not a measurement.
{"subject": "Diffusion of As in place of Si, with one Si vacancy, along the coincidence interface of tetragonal MoSi2(110) with Ti-terminated TiN(111)", "series": ["Vacancies, alone or with a guest, diffusing along the coincidence interface of tetragonal MoSi2(110) with Ti-terminated TiN(111), in which the moving element changes", "Diffusion of As in place of Si, with one Si vacancy, along interfaces of MoSi2 (C11b), in which the liner or cap changes"], "method": "Plane-wave PAW r²SCAN, at a cutoff of 510 eV, with no spin–orbit coupling, zero-point energy, tunnelling or entropy. The periodic cell has 135 sites and one defect, 9.0 Å from its images. Its size is fixed, as are the atoms at its second interface, 13.6 Å away through the MoSi2 and 9.6 Å on the other side. The perfect crystal's cell has 81 sites, and meshes that are about as dense. The perfect crystal's lowest form was also relaxed in r²SCAN in a cell of 432 sites. That changes its lowest energy by -0.36 eV in r²SCAN, -0.28 eV in PBEsol and -0.29 eV in RPBE, and the segregation energies count from there. The perfect crystal's barriers are still the smaller cell's. A learned potential proposed the defect's forms and the hops between them, some of several atoms at once, from 4.5 Å into the MoSi2, where heights are negative, to 1.0 Å beyond the interface. The guest wasn't tried on the sites of the TiN or inside that, where it may lie lower. An optimiser of ours then relaxed on r²SCAN's forces the forms that might be lowest, and the forms and saddles of the lowest routes, aiming at 0.03 eV/Å, on 6 k-points and with a Gaussian smearing of 0.25 eV. Those runs had no spin. It passed by those of the host's hops that the potential, corrected by the case's DFT results, put about 0.3 eV or more under their route's top. Hops in which atoms pass from site to site in a ring round the cell, or that take an antisite about half its width from the rest of the defect, were left out. Each relaxed hop was traced from end to end, in steps that move no atom by more than about 1 Å, so a short one may have no points but its ends and its top. No frequencies were calculated. Each energy is a single point on 35 k-points, with a search for lower electronic states, extrapolated from a smearing of 0.15 eV. There the program solves a few k-points and interpolates to the rest, and the search's trials take a coarser mesh. The other methods are such single points on r²SCAN's deciding structures, on 35 k-points, scaled to their own volume of MoSi2: PBEsol (480 eV, lengths × 0.9978) and RPBE (480 eV, lengths × 1.0101). Lengths, charges and moments are r²SCAN's. A route is a chain of hops that carries As on without end, at least partly along the named direction, and its migration barrier is its highest point over that defect's lowest form. A guest and its vacancy or extra atom travel together, within about half the cell's width, so routes on which they part are left out. Of the host's atoms only Si was sent from site to site, so forms and routes with antisites weren't sought, though any that turned up count. They could raise or lower the barrier. Each migration barrier counts from the lowest state in its own cell, so where the interface binds the mover it can have a higher one than the crystal and still carry more.", "known_errors": "In random cases without a gap, a second search, twice as hard and on another potential, changed the easiest direction's value by 0.03 eV on average (2% of the mean value), and by over 0.1 eV in 4 of 32, and the other direction's by 0.02 eV on average (1% of the mean value), and by over 0.1 eV in 3 of 32. In tests, mostly of metals' grain boundaries, a new search in a cell of about twice the area changed the easiest direction's value by 0.15 eV on average (8% of the mean value), and by over 0.1 eV in 7 of 12, and the other direction's by 0.13 eV on average (6% of the mean value), and by over 0.1 eV in 3 of 11. One ordered boundary or interface at 0 K isn't a real one, which is more disordered and has many routes. In MoSi2 and WSi2 a defect's energy can converge slowly with the cell's size. So a weak binding's sign may differ at a lower coverage. ", "lab_check": "This sort missed its lab check, of activation energies along wires' interfaces. Differences between liners or caps were off by 0.39 eV, or 128% of their measured size. Real liners and caps are often amorphous, and ours are crystals.", "clean_interface": {"method": "r²SCAN", "surface_cells_of_wire_and_partner": [4, 9], "angle_between_their_shortest_lattice_vectors_deg": 0.1, "wire_strain_percent": 0, "partner_principal_strains_percent": [0.9, 0.6], "wire_thickness_A": 13.6, "partner_thickness_A": 9.6, "wire_atoms_in_a_full_layer": 12, "wire_atoms_added_at_the_interface": 0, "wires_outer_layers": [{"atoms": 12, "spacing_from_the_partners_first_layer_A": 2.34}], "pairs_across_the_interface": {"Mo-N": {"shortest_A": 3.6}, "Mo-Ti": {"shortest_A": 2.52, "within_3.77_A": {"pairs_per_nm2": 24.0, "mean_A": 3.26}}, "Si-N": {"shortest_A": 3.49}, "Si-Ti": {"shortest_A": 2.47, "within_3.25_A": {"pairs_per_nm2": 19.8, "mean_A": 2.66}}}, "work_of_separation_J_m2": 4.33, "work_of_parting_one_layer_within_the_wire_J_m2": 3.93, "found_by": "learned potentials' searches over translations and the number of the wire's formula units, with the lowest forms relaxed in r²SCAN. The orientation and termination were chosen, and the interface was kept sharp."}, "in_the_perfect_crystal": [{"defect": "As in place of Si, with one Si vacancy", "searched": {"PET-MAD": {"starts": 42, "forms": 11, "paths": 16}, "r²SCAN": {"forms": 3, "paths": 2}}, "forms": [{"form": "A", "As": {"neighbours_A": {"Mo": [2.57, 2.57, 2.57, 2.57, 2.78], "Si": [2.75, 2.75, 2.75, 2.75, 3.22, 3.22, 3.22, 3.22]}, "next_atom_beyond_those_A": 3.96, "Voronoi_volume_A3": 15.5, "from_the_nearest_Si_site_A": 0.18, "Bader_charge_e": -0.56}, "emptiest_Si_site_before_it_was_emptied": {"neighbours_A": {"Si": [2.58, 2.63, 2.63, 2.63, 2.63, 3.2, 3.2, 3.2, 3.2], "Mo": [2.6, 2.6, 2.6, 2.6, 2.62]}, "next_atom_beyond_those_A": 4.11, "Voronoi_volume_A3": 13.4}, "nearest_atom_to_that_site_now_A": 2.4, "As_to_that_A": 2.4, "over_the_lowest_form_eV": {"r²SCAN": 0.0}}, {"form": "B", "As": {"neighbours_A": {"Mo": [2.54, 2.61, 2.64, 2.64, 2.76], "Si": [2.63, 2.63, 2.69, 2.78, 3.04, 3.04, 3.32, 3.32]}, "next_atom_beyond_those_A": 4.07, "Voronoi_volume_A3": 15.3, "from_the_nearest_Si_site_A": 0.17, "Bader_charge_e": -0.5}, "emptiest_Si_site_before_it_was_emptied": {"neighbours_A": {"Si": [2.58, 2.63, 2.63, 2.63, 2.63, 3.2, 3.2, 3.2, 3.2], "Mo": [2.6, 2.6, 2.6, 2.6, 2.62]}, "next_atom_beyond_those_A": 4.11, "Voronoi_volume_A3": 13.4}, "nearest_atom_to_that_site_now_A": 2.45, "As_to_that_A": 2.46, "over_the_lowest_form_eV": {"r²SCAN": 0.18}}, {"form": "C", "As": {"neighbours_A": {"Mo": [2.58, 2.58, 2.63, 2.63, 2.64], "Si": [2.63, 2.64, 2.64, 2.71, 2.71, 3.21, 3.21, 3.33]}, "next_atom_beyond_those_A": 3.99, "Voronoi_volume_A3": 14.0, "from_the_nearest_Si_site_A": 0.06, "Bader_charge_e": -0.58}, "emptiest_Si_site_before_it_was_emptied": {"neighbours_A": {"Si": [2.58, 2.63, 2.63, 2.63, 2.63, 3.2, 3.2, 3.2, 3.2], "Mo": [2.6, 2.6, 2.6, 2.6, 2.62]}, "next_atom_beyond_those_A": 4.11, "Voronoi_volume_A3": 13.4}, "nearest_atom_to_that_site_now_A": 2.46, "As_to_that_A": 3.14, "over_the_lowest_form_eV": {"r²SCAN": 0.35}}], "main_hops": [{"hop": 1, "between_forms": ["B", "B"], "atoms_that_move_A": [["As", 2.3]], "As_at_the_top": {"neighbours_A": {"Mo": [2.4, 2.4], "Si": [2.45, 2.46]}, "next_atom_beyond_those_A": 2.91, "Voronoi_volume_A3": 16.9, "Bader_charge_e": -0.49}, "top_over_its_two_ends_eV": {"r²SCAN": [0.63, 0.63]}, "top_over_the_lowest_form_eV": {"r²SCAN": 0.81}}, {"hop": 2, "between_forms": ["B", "C"], "atoms_that_move_A": [["Si", 2.43]], "Si_at_the_top": {"neighbours_A": {"Mo": [2.37, 2.4], "Si": [2.38, 2.4]}, "next_atom_beyond_those_A": 2.85, "Voronoi_volume_A3": 16.5, "Bader_charge_e": 0.03}, "top_over_its_two_ends_eV": {"r²SCAN": [0.73, 0.56]}, "top_over_the_lowest_form_eV": {"r²SCAN": 0.91}}], "lowest_route_in_any_direction": {"hops_in_a_repeat": 10, "repeat_A": 4.53, "highest_hop": 2, "migration_barrier_eV": {"r²SCAN": 0.91, "PBEsol": 0.91, "RPBE": 0.83}}}], "at_the_interface": [{"defect": "As in place of Si, with one Si vacancy", "searched": {"PET-MAD": {"starts": 178, "forms": 142, "paths": 345}, "r²SCAN": {"forms": 35, "paths": 26, "further_tops_looked_at": 22}}, "forms": [{"form": "A", "As": {"height_A": -0.89, "neighbours_A": {"Mo": [2.46, 2.46, 2.63], "Ti": [2.61, 2.61, 2.71]}, "next_atom_beyond_those_A": 3.06, "Voronoi_volume_A3": 16.5, "from_the_nearest_Si_site_A": 0.63, "Bader_charge_e": -1.06}, "emptiest_Si_site_before_it_was_emptied": {"height_A": -1.41, "neighbours_A": {"Mo": [2.44, 2.6, 2.64, 2.64], "Si": [2.45, 2.56, 2.56, 2.57, 3.03, 3.03], "Ti": [2.47]}, "next_atom_beyond_those_A": 3.97, "Voronoi_volume_A3": 12.9}, "nearest_atom_to_that_site_now_A": 2.01, "As_to_that_A": 2.01, "over_the_lowest_form_eV": {"r²SCAN": 0.0}}, {"form": "B", "As": {"height_A": -1.04, "neighbours_A": {"Mo": [2.57, 2.59, 2.63, 2.66], "Ti": [2.67, 2.67], "Si": [2.73, 2.78, 2.79, 2.88]}, "next_atom_beyond_those_A": 3.2, "Voronoi_volume_A3": 14.9, "from_the_nearest_Si_site_A": 0.11, "Bader_charge_e": -0.86}, "emptiest_Si_site_before_it_was_emptied": {"height_A": -1.41, "neighbours_A": {"Mo": [2.44, 2.6, 2.64, 2.64], "Si": [2.45, 2.56, 2.56, 2.57, 3.03, 3.03], "Ti": [2.47]}, "next_atom_beyond_those_A": 3.97, "Voronoi_volume_A3": 12.9}, "nearest_atom_to_that_site_now_A": 2.18, "As_to_that_A": 4.48, "over_the_lowest_form_eV": {"r²SCAN": 0.33}}, {"form": "C", "As": {"height_A": -1.03, "neighbours_A": {"Mo": [2.57, 2.57, 2.64, 2.73], "Ti": [2.64, 2.64], "Si": [2.67, 2.73, 2.83, 2.83]}, "next_atom_beyond_those_A": 3.29, "Voronoi_volume_A3": 14.7, "from_the_nearest_Si_site_A": 0.08, "Bader_charge_e": -0.85}, "emptiest_Si_site_before_it_was_emptied": {"height_A": -1.39, "neighbours_A": {"Mo": [2.46, 2.58, 2.62, 2.62], "Si": [2.46, 2.59, 2.59, 2.6, 3.04, 3.04], "Ti": [2.47]}, "next_atom_beyond_those_A": 3.96, "Voronoi_volume_A3": 13.1}, "nearest_atom_to_that_site_now_A": 2.3, "As_to_that_A": 4.54, "over_the_lowest_form_eV": {"r²SCAN": 0.53}}, {"form": "D", "As": {"height_A": -1.04, "neighbours_A": {"Mo": [2.54, 2.54, 2.57, 2.71], "Ti": [2.66, 2.66], "Si": [2.67, 2.77, 2.77, 2.77]}, "next_atom_beyond_those_A": 3.27, "Voronoi_volume_A3": 14.3, "from_the_nearest_Si_site_A": 0.03, "Bader_charge_e": -0.82}, "emptiest_Si_site_before_it_was_emptied": {"height_A": -1.1, "neighbours_A": {"Mo": [2.59, 2.59, 2.65, 2.66], "Si": [2.6, 2.64, 2.7, 2.7], "Ti": [2.69, 2.69]}, "next_atom_beyond_those_A": 3.24, "Voronoi_volume_A3": 14.2}, "nearest_atom_to_that_site_now_A": 2.31, "As_to_that_A": 5.16, "over_the_lowest_form_eV": {"r²SCAN": 1.59}}], "main_hops": [{"hop": 1, "between_forms": ["C", "B"], "atoms_that_move_A": [["As", 2.61], ["Si", 2.37], ["Si", 2.26]], "As_at_the_top": {"height_A": -0.73, "neighbours_A": {"Mo": [2.39, 2.48], "Ti": [2.42]}, "next_atom_beyond_those_A": 2.73, "Voronoi_volume_A3": 18.1, "Bader_charge_e": -0.87}, "top_over_its_two_ends_eV": {"r²SCAN": [1.34, 1.53]}, "top_over_the_lowest_form_eV": {"r²SCAN": 1.87}}, {"hop": 2, "between_forms": ["B", "one that isn't listed"], "atoms_that_move_A": [["Si", 2.55], ["Si", 2.26]], "Si_at_the_top": {"height_A": -1.36, "neighbours_A": {"Mo": [2.38, 2.4], "Si": [2.46, 2.47]}, "next_atom_beyond_those_A": 2.73, "Voronoi_volume_A3": 17.4, "Bader_charge_e": -0.25}, "top_over_the_lowest_form_eV": {"r²SCAN": 2.12}}, {"hop": 3, "between_forms": ["A", "D"], "atoms_that_move_A": [["Si", 2.56], ["Si", 2.33]], "Si_at_the_top": {"height_A": -1.36, "neighbours_A": {"Mo": [2.37, 2.4, 2.98], "Si": [2.45, 2.48], "Ti": [2.73]}, "next_atom_beyond_those_A": 3.17, "Voronoi_volume_A3": 17.4, "Bader_charge_e": -0.24}, "top_over_its_two_ends_eV": {"r²SCAN": [2.14, 0.55]}, "top_over_the_lowest_form_eV": {"r²SCAN": 2.14}}], "lowest_route_along_[-111]": {"hops_in_a_repeat": 14, "repeat_A": {"[-111]": 4.54, "the normal to [-111]": 7.84}, "highest_hop": 3, "migration_barrier_eV": {"r²SCAN": 2.14, "PBEsol": 1.98, "RPBE": 1.92}}, "lowest_route_along_the_normal_to_[-111]": {"hops_in_a_repeat": 14, "repeat_A": {"[-111]": 4.54, "the normal to [-111]": 7.84}, "highest_hop": 3, "migration_barrier_eV": {"r²SCAN": 2.14, "PBEsol": 1.98, "RPBE": 1.92}}}], "result": {"in the perfect crystal": {"migration_barrier_eV": {"r²SCAN": 0.91, "PBEsol": 0.91, "RPBE": 0.83}}, "along [-111]": {"migration_barrier_eV": {"r²SCAN": 2.14, "PBEsol": 1.98, "RPBE": 1.92}}, "along the normal to [-111]": {"migration_barrier_eV": {"r²SCAN": 2.14, "PBEsol": 1.98, "RPBE": 1.92}}, "segregation_energy_eV_negative_if_bound": {"r²SCAN": -1.29, "PBEsol": -1.18, "RPBE": -1.15}, "easiest_top_over_the_lowest_state_in_the_perfect_crystal_eV": {"r²SCAN": 0.85, "PBEsol": 0.8, "RPBE": 0.77}, "easiest_direction_less_the_perfect_crystal_eV": {"r²SCAN": 1.23, "PBEsol": 1.07, "RPBE": 1.09}, "agreement": "The methods agree on the sign. In r²SCAN, PBEsol and RPBE the migration barrier is higher along the interface. They span 0.16 eV, or 13% of the largest.", "with_the_segregation_energy_counted": {"about": "That difference plus the segregation energy is the change in the activation energy of the flux that this defect carries, while it's dilute and in equilibrium with the perfect crystal. A strongly bound one soon fills its sites, and then gains less. Another defect may carry more.", "easiest_direction_less_the_perfect_crystal_eV": {"r²SCAN": -0.06, "PBEsol": -0.11, "RPBE": -0.06}, "agreement": "The methods agree on the sign. In r²SCAN, PBEsol and RPBE that flux has a lower activation energy along the interface. They span 0.05 eV, or 45% of the largest."}, "log10_rates": {"about": "The common logarithm of (kT/h) exp(−E/kT), per second, with that migration barrier as E. The prefactor is assumed, and entropies and correlation are left out, so it may be off by a few powers of ten. It's for a defect that is already there.", "at_100_C": {"easiest direction": {"r²SCAN": -16.0, "PBEsol": -13.9, "RPBE": -13.0, "spread": 3.0}, "perfect crystal": {"r²SCAN": 0.6, "PBEsol": 0.6, "RPBE": 1.7, "spread": 1.1}}, "at_400_C": {"easiest direction": {"r²SCAN": -2.9, "PBEsol": -1.7, "RPBE": -1.2, "spread": 1.7}, "perfect crystal": {"r²SCAN": 6.3, "PBEsol": 6.3, "RPBE": 6.9, "spread": 0.6}}}}, "structures": {"of": "As in place of Si, with one Si vacancy, at the interface, relaxed in r²SCAN", "cell_A": [[9.0347, 0.0, 0.0], [4.4959, 7.8367, 0.0], [1.122, 0.6498, 23.1592]], "interface_at_z_A": 11.58, "symbols": "Mo Mo Mo Mo N N N N N N N N N Ti Ti Ti Ti Ti Ti Ti Ti Ti Si Si Si Si Si Si Si Si Mo Mo Mo Mo Mo Mo Mo Mo Mo Mo Mo Mo Mo Mo Mo Mo Mo Mo Mo Mo Ti Ti Ti Ti Ti Ti Ti Ti Ti N N N N N N N N N Ti Ti Ti Ti Ti Ti Ti Ti Ti N N N N N N N N N Ti Ti Ti Ti Ti Ti Ti Ti Ti Si Si Si Si Si Si Si Si Si Si Si Si Si Si Si Si Si Si Si Si Si Si Si Si Si Si Si Si Si Si Si Si Si Si Si Si Si Si As", "lowest_form_A": [[6.08, 7.78, 22.3], [10.6, 7.78, 22.23], [3.84, 3.87, 22.32], [8.34, 3.87, 22.3], [10.6, 6.02, 18.74], [7.62, 0.83, 18.73], [9.1, 3.43, 18.81], [4.58, 6.04, 18.8], [1.58, 0.82, 18.81], [3.08, 3.43, 18.8], [7.6, 6.05, 18.8], [4.58, 0.82, 18.74], [6.09, 3.43, 18.8], [9.11, 5.2, 19.95], [10.59, 7.78, 19.71], [7.58, 2.53, 19.94], [12.1, 5.19, 19.9], [13.57, 7.78, 19.94], [10.6, 2.55, 20.03], [6.1, 5.18, 20.01], [7.62, 7.78, 19.95], [4.6, 2.54, 19.9], [3.79, 1.31, 22.15], [10.63, 2.57, 22.5], [8.43, 1.29, 22.16], [6.06, 2.59, 22.18], [6.07, 5.16, 22.48], [12.87, 6.44, 22.18], [10.64, 5.1, 22.15], [8.3, 6.46, 22.19], [6.11, 5.18, 1.38], [10.61, 5.18, 1.34], [3.85, 1.25, 1.34], [8.35, 1.25, 1.39], [7.23, 3.22, 3.64], [2.72, 3.22, 3.64], [9.48, 7.14, 3.62], [4.96, 7.14, 3.64], [8.38, 1.26, 5.9], [3.86, 1.26, 5.89], [10.62, 5.18, 5.89], [6.1, 5.18, 5.91], [4.98, 7.14, 8.19], [9.47, 7.13, 8.12], [2.75, 3.24, 8.12], [7.24, 3.23, 8.19], [6.17, 5.22, 10.44], [10.58, 5.28, 10.39], [3.93, 1.18, 10.39], [8.28, 1.21, 10.39], [4.6, 2.58, 12.71], [6.09, 5.17, 12.95], [7.56, 7.75, 12.7], [7.6, 2.57, 12.75], [9.06, 5.17, 12.7], [10.58, 7.77, 12.67], [10.59, 2.55, 12.58], [12.13, 5.17, 12.71], [13.62, 7.77, 12.75], [6.09, 1.69, 13.86], [7.6, 4.29, 13.93], [9.08, 6.9, 13.85], [9.11, 1.69, 13.86], [10.59, 4.28, 13.84], [12.1, 6.91, 13.86], [3.06, 1.68, 13.84], [4.56, 4.29, 13.92], [6.08, 6.92, 13.93], [4.59, 0.81, 15.03], [6.08, 3.4, 15.12], [7.61, 6.06, 15.12], [7.59, 0.81, 15.04], [9.1, 3.42, 15.08], [10.59, 6.04, 15.03], [1.57, 0.82, 15.08], [3.07, 3.42, 15.06], [4.54, 6.05, 15.12], [10.59, 7.78, 16.29], [7.61, 2.56, 16.33], [9.1, 5.15, 16.33], [13.62, 7.8, 16.33], [10.61, 2.56, 16.33], [12.1, 5.15, 16.33], [7.57, 7.8, 16.33], [4.56, 2.56, 16.33], [6.08, 5.17, 16.37], [9.07, 6.9, 17.54], [6.1, 1.7, 17.53], [7.59, 4.3, 17.63], [12.12, 6.91, 17.53], [9.1, 1.68, 17.58], [10.61, 4.3, 17.57], [6.08, 6.91, 17.63], [3.09, 1.69, 17.57], [4.59, 4.3, 17.61], [8.36, 6.49, 1.31], [6.09, 7.78, 1.36], [3.84, 6.48, 1.36], [10.6, 7.78, 1.3], [6.11, 2.56, 1.36], [3.82, 3.86, 1.42], [1.61, 2.58, 1.43], [8.35, 3.87, 1.36], [9.5, 4.54, 3.64], [7.22, 5.83, 3.65], [4.99, 4.53, 3.66], [11.73, 5.83, 3.63], [7.25, 0.61, 3.65], [4.97, 1.9, 3.63], [2.74, 0.61, 3.64], [9.48, 1.9, 3.65], [10.64, 2.57, 5.93], [8.36, 3.87, 5.93], [6.12, 2.58, 5.92], [3.84, 3.87, 5.95], [12.89, 6.49, 5.92], [10.6, 7.78, 5.89], [8.36, 6.49, 5.89], [6.09, 7.79, 5.93], [2.72, 0.63, 8.21], [9.53, 1.93, 8.28], [7.28, 0.63, 8.12], [4.98, 1.91, 8.18], [4.99, 4.53, 8.24], [11.74, 5.83, 8.18], [9.51, 4.51, 8.21], [7.22, 5.83, 8.21], [8.34, 6.47, 10.45], [6.04, 8.02, 10.49], [12.9, 6.51, 10.48], [10.64, 7.81, 10.18], [6.14, 2.58, 10.48], [8.54, 3.72, 10.49], [12.28, 3.52, 10.69]], "top_of_the_easiest_route_A": [[6.08, 7.78, 22.3], [10.6, 7.78, 22.23], [3.84, 3.87, 22.32], [8.34, 3.87, 22.3], [10.6, 6.02, 18.74], [7.62, 0.83, 18.73], [9.1, 3.43, 18.81], [4.58, 6.04, 18.8], [1.58, 0.82, 18.81], [3.08, 3.43, 18.8], [7.6, 6.05, 18.8], [4.58, 0.82, 18.74], [6.09, 3.43, 18.8], [9.11, 5.2, 19.95], [10.59, 7.78, 19.71], [7.58, 2.53, 19.94], [12.1, 5.19, 19.9], [13.57, 7.78, 19.94], [10.6, 2.55, 20.03], [6.1, 5.18, 20.01], [7.62, 7.78, 19.95], [4.6, 2.54, 19.9], [3.79, 1.31, 22.15], [10.63, 2.57, 22.5], [8.43, 1.29, 22.16], [6.06, 2.59, 22.18], [6.07, 5.16, 22.48], [12.87, 6.44, 22.18], [10.64, 5.1, 22.15], [8.3, 6.46, 22.19], [6.08, 5.19, 1.38], [10.58, 5.19, 1.34], [3.82, 1.26, 1.34], [8.32, 1.25, 1.38], [7.18, 3.23, 3.62], [2.66, 3.23, 3.63], [9.43, 7.15, 3.61], [4.91, 7.15, 3.62], [8.29, 1.28, 5.88], [3.77, 1.29, 5.88], [10.54, 5.19, 5.88], [6.03, 5.2, 5.89], [4.87, 7.17, 8.15], [9.39, 7.16, 8.1], [2.62, 3.25, 8.13], [7.14, 3.26, 8.16], [5.84, 5.23, 10.44], [10.59, 5.22, 10.38], [3.77, 1.34, 10.39], [8.26, 1.22, 10.38], [4.63, 2.59, 12.73], [6.15, 5.17, 12.93], [7.61, 7.78, 12.7], [7.64, 2.54, 12.76], [9.18, 5.16, 12.77], [10.67, 7.77, 12.69], [10.66, 2.53, 12.66], [12.19, 5.19, 12.74], [13.65, 7.75, 12.76], [6.14, 1.69, 13.86], [7.66, 4.28, 13.91], [9.13, 6.91, 13.82], [9.15, 1.68, 13.88], [10.65, 4.28, 13.88], [12.16, 6.9, 13.9], [3.12, 1.67, 13.87], [4.62, 4.29, 13.94], [6.12, 6.92, 13.93], [4.63, 0.8, 15.04], [6.13, 3.41, 15.12], [7.65, 6.04, 15.11], [7.63, 0.8, 15.06], [9.13, 3.42, 15.09], [10.64, 6.05, 15.05], [1.61, 0.81, 15.09], [3.11, 3.42, 15.08], [4.59, 6.04, 15.13], [10.61, 7.78, 16.3], [7.64, 2.56, 16.34], [9.13, 5.16, 16.34], [13.64, 7.79, 16.34], [10.63, 2.55, 16.34], [12.12, 5.15, 16.34], [7.6, 7.79, 16.33], [4.59, 2.56, 16.33], [6.11, 5.17, 16.37], [9.08, 6.9, 17.54], [6.11, 1.7, 17.54], [7.6, 4.3, 17.63], [12.13, 6.9, 17.54], [9.11, 1.68, 17.59], [10.62, 4.3, 17.58], [6.09, 6.91, 17.63], [3.1, 1.69, 17.58], [4.6, 4.3, 17.62], [8.34, 6.5, 1.3], [6.06, 7.79, 1.35], [3.81, 6.49, 1.35], [10.57, 7.79, 1.3], [6.08, 2.57, 1.35], [3.79, 3.86, 1.41], [1.58, 2.58, 1.42], [8.33, 3.88, 1.35], [9.44, 4.55, 3.62], [7.17, 5.84, 3.63], [4.94, 4.55, 3.64], [11.67, 5.84, 3.62], [7.19, 0.62, 3.64], [4.92, 1.91, 3.63], [2.69, 0.62, 3.62], [9.43, 1.92, 3.64], [10.56, 2.59, 5.9], [8.27, 3.89, 5.9], [6.05, 2.6, 5.92], [3.76, 3.89, 5.89], [12.81, 6.52, 5.9], [10.51, 7.8, 5.9], [8.29, 6.51, 5.87], [6.01, 7.81, 5.91], [2.65, 0.64, 8.22], [9.36, 1.92, 8.13], [7.15, 0.65, 8.15], [4.89, 1.93, 8.17], [4.89, 4.56, 8.15], [11.65, 5.87, 8.16], [9.43, 4.54, 8.15], [7.08, 5.92, 8.19], [8.2, 5.13, 10.22], [6.06, 7.88, 10.52], [12.71, 6.65, 10.49], [10.37, 7.8, 10.24], [6.18, 2.58, 10.5], [10.3, 2.67, 10.2], [12.7, 3.81, 10.56]]}, "run_times": ["search for forms and paths on the learned potential PET-MAD, 2 runs (134 atoms): 309 to 2,981 s each on 16 vCPUs (AMD EPYC, Intel Xeon).", "r²SCAN relaxations of forms, paths and saddles in the DFT code, 21 runs (134 atoms): 19 to 244 s each on one H100.", "force constants on the learned potential PET-MAD, from which DFT's optimiser starts, 14 runs (134 atoms): 31 to 227 s each on 8 vCPUs (AMD EPYC, Intel Xeon).", "search for forms and paths on the learned potential PET-MAD, 18 runs (80 to 134 atoms): 2 to 713 s each on 8 vCPUs (AMD EPYC, Intel Xeon).", "r²SCAN single point, with a search for lower electronic states, in the DFT code, 9 runs (134 to 432 atoms): 37 to 69 s each on one H100.", "PBEsol stresses of the perfect crystal, for its lattice, in the DFT code (3 atoms): 20 s on 16 vCPUs (AMD EPYC).", "PBEsol single point, with a search for lower electronic states, in the DFT code, 5 runs (134 to 432 atoms): 22 to 35 s each on one H100.", "RPBE stresses of the perfect crystal, for its lattice, in the DFT code (3 atoms): 19 s on 16 vCPUs (AMD EPYC).", "RPBE single point, with a search for lower electronic states, in the DFT code, 5 runs (134 to 432 atoms): 21 to 32 s each on one H100.", "r²SCAN single point, with a search for lower electronic states, in the DFT code (135 atoms): 41 s on one H200.", "PBEsol single point, with a search for lower electronic states, in the DFT code (135 atoms): 19 s on one H200.", "RPBE single point, with a search for lower electronic states, in the DFT code (135 atoms): 23 s on one H200.", "r²SCAN relaxations of forms, paths and saddles in the DFT code, 3 runs (80 atoms): 260 to 942 s each on 8 vCPUs (AMD EPYC 9755).", "r²SCAN single point, with a search for lower electronic states, in the DFT code, 8 runs (80 to 81 atoms): 231 to 1,110 s each on 8 vCPUs (AMD EPYC, AMD EPYC 9755, Intel Xeon).", "PBEsol single point, with a search for lower electronic states, in the DFT code, 5 runs (80 to 81 atoms): 78 to 250 s each on 8 vCPUs (AMD EPYC, Intel Xeon).", "RPBE single point, with a search for lower electronic states, in the DFT code, 5 runs (80 to 81 atoms): 99 to 250 s each on 8 vCPUs (AMD EPYC, Intel Xeon).", "r²SCAN relaxation (80 atoms): 180 s on 8 vCPUs (Intel Xeon).", "rev-vdW-DF2 stresses of the perfect crystal, for its lattice, in the DFT code (3 atoms): 36 s on 16 vCPUs (Intel Xeon).", "rev-vdW-DF2 single point, with a search for lower electronic states, in the DFT code, 2 runs (80 to 81 atoms): 107 to 112 s each on 8 vCPUs (AMD EPYC).", "r²SCAN relaxation (431 atoms): 18 s on one H100.", "rev-vdW-DF2 single point, with a search for lower electronic states, in the DFT code, 2 runs (431 to 432 atoms): 26 to 34 s each on one H100."]}